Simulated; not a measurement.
{"film": "amorphous La₂Si₂O₇", "gas": "H₂O", "bond": "La–O", "reaction": "La–O + H₂O → La–OH + H–O", "method": "Plane-wave PAW DFT in VASP 6.6.1, at Γ, in fixed periodic cells with one molecule and no spin. The learned potential PET-MAD, with D3(BJ), proposed paths from each bond's roomiest sides, chose the bonds that DFT repeats, and chose the optimiser's steps. r²SCAN+rVV10 converged every minimum and saddle on its own forces at 400 eV, and relaxed down both sides of each saddle. Vibrations, and the energies that an outcome or a doubt quotes, are also at those settings. The other energies are single points at those structures, at 600 eV and with harder PAW datasets for most non-metals, in r²SCAN+rVV10, r²SCAN, rev-vdW-DF2 and PBE0-D3(BJ), of which the last three may prefer other structures. The top and the products were also tried as a triplet and with opposed spins, in r²SCAN+rVV10.", "cells": "The film is modelled by 6 periodic cells, with no surface, which were chosen from 8 for a low energy, a wide gap and few dangling bonds. First the learned potential PET-MAD-S 1.6 quenched them from the melt at a median of about 70 K/ps, with springs to keep hot anions from pairing. r²SCAN, in an earlier build of our DFT code, then aged each by keeping whichever of over 100 local disturbances lowered it, and r²SCAN+rVV10 relaxed it to zero stress. This record uses 3 of them, with their atoms relaxed again in VASP.", "atoms_in_a_cell": {"La": 20, "O": 70, "Si": 20}, "check_against_measurements": "These reactions missed our check against the literature, which is thin, and covers only H₂O and H₂ at Si–O, Ge–O, Si–Si and Si–N. With zero-point energies, r²SCAN+rVV10's lowest energies of reaction were 0.5 to 1.6 eV under four measured enthalpies, in silica, a sodium silicate and amorphous silicon, with one sign right. That mean error of 1.1 eV, or 530% of their size, misses both our first mark of 35% and the looser 0.3 eV that replaced it. Looking afterwards, we found each measured value between our lowest and typical ones, so these quickly made cells' most strained bonds are probably weaker than those that such measurements see. Only two of three measured orders were right, as H₂ came out harder to free from silicon than from its nitride. Two barriers met their mark of 25% on average, which says little: H₂'s release from silicon was 36% too high, and SiO₂'s typical barrier for H₂O matched a value that a model only extrapolates from the growth of cracks.", "known_errors": "In 14 such reactions of small molecules, all four functionals put the top too low against CCSD(T), by 0.16 to 0.23 eV on average (12 to 18%). So their agreement doesn't bound the error, and a rate may be 10³ to 10⁴ times too high at 25 °C, though tunnelling would raise the true one. Their energies of reaction were 0.03 to 0.05 eV off (4 to 8%). At 26 bonds in films, none of them a sulphide or selenide, our second DFT code agreed in r²SCAN+rVV10 to about 0.01 eV (1 to 2%). So did a 2×2×2 mesh, but for In₂O₃ and silicon's Si–Si, where it was 0.05 to 0.08 eV higher (3 to 13%). The search can miss the molecule's lowest pose near a bond, which leaves a barrier too low. The rest is by the learned potential. In a cell twice as wide, tops moved by 0.05 eV on average (3%) and products by 0.08 eV (13%), mostly down. The choice of random bonds leaves a typical value unsure by about 0.2 eV (11% of a top, and 27% of an energy of reaction), and a lowest value depends on these cells' few most strained bonds. The search is less sure in a film with a metal. In three of six such cases, twice the effort found a top or products 0.3 to 0.4 eV lower (about half the lowest values' mean size). It moved medians by up to 0.4 eV (45% of their mean size) for H₂O, and by up to 1.9 eV (160%) for HBr in Al₂O₃, so a large molecule's typical values in a dense film mean little.", "definitions": "The molecule H–Y splits across one of the film's bonds M–X, to give M–Y and X–H. Here M is La, X is O, and Y is the molecule's O. At a metal, Y usually ends among several cations, of which M is only one and needn't be the nearest, so a film's different bonds can give much the same products. Energies over the free gas include the strain of making room in a cell of fixed volume, which a surface would spare, and which can outweigh the bonds' own energies in a dense film or for a large molecule. The molecule reacts alone, inside the film. A second molecule, a surface, a charge or a radical can lower the barrier greatly. Other reactions, as where H goes to an atom that isn't bonded to M, weren't searched, and may be easier or end lower. These products too may lie lower once they have moved further apart. The top is the path's highest saddle, and the barrier counts from the lowest minimum found before it, which is usually the intact molecule near the bond or bound to M. Its way through the film to that minimum isn't included, and may be the slower step. The potential also proposed other forms of the molecule and of the products near the path's two ends, and the ways between those and the path weren't followed. The energy of reaction is that of the products' lowest form found. Where the film relaxed lower once the gas was taken away, energies count from that. Rates are for one bond, by harmonic transition-state theory, with no tunnelling or back reaction. Only the molecule, M, X and X's own H vibrate, none more softly than 60 cm⁻¹. A prefactor goes with the barrier as given, and so holds the zero-point term. The rate at 1 bar is the rate once there times the chance that a molecule is there, in equilibrium with an ideal gas, and free energies have each gas at 1 bar. The film needn't last at these temperatures.", "search": "The cells have 403 such bonds. The potential searched 24 at random, and 24 more whose tops or products were their cell's lowest in a quicker look at the rest. At the random ones it found a saddle at 10, products that didn't last at 7, the molecule falling apart once it was put there at 4, other bonds reacting too or instead at 1, no path at 1 and the molecule splitting at another bond first at 1. Those counts aren't DFT's.", "summary_eV": {"the lowest top over the free gas": {"note": "Of the 6 bonds studied, the molecule gives products that would hardly last at 1 and falls apart with no barrier once it's put there at 1. The lowest start with no barrier lies about 0.9 eV under the free gas, in r²SCAN+rVV10."}, "the barrier at the bond with the lowest top": {"note": "Of the 6 bonds studied, the molecule gives products that would hardly last at 1 and falls apart with no barrier once it's put there at 1."}, "the lowest energy of reaction": {"r²SCAN+rVV10": -1.95, "r²SCAN": -1.67, "rev-vdW-DF2": -1.73, "PBE0-D3(BJ)": -1.79, "note": "M and X stay bonded."}, "a typical top over the free gas": {"r²SCAN+rVV10": 0.22, "r²SCAN": 0.47, "rev-vdW-DF2": 0.42, "PBE0-D3(BJ)": 0.25, "note": "It's over 3 bonds. The potential found a path of this reaction's own at only 14 of 24 random bonds. M and X stay bonded at 1 of them. A doubt at one of them: The path's own end is only 0.18 eV under its top, so the way on to the products' lowest form may pass higher."}, "a typical barrier": {"note": "None is given at a metal, where it would mostly measure dragging a bound molecule from another cation to a crowded bond."}, "a typical energy of reaction": {"r²SCAN+rVV10": -0.19, "r²SCAN": 0.06, "rev-vdW-DF2": 0.0, "PBE0-D3(BJ)": -0.14, "note": "It's over 3 bonds. The potential found a path of this reaction's own at only 14 of 24 random bonds. M and X stay bonded at 1 of them."}}, "methods_agree_on": {"the sign of the lowest energy of reaction": true, "the sign of a typical energy of reaction": false, "the order of the bonds' tops": true, "the order of their energies of reaction": true}, "bonds": [{"cell": 1, "atoms_M_and_X": [14, 78], "chosen_for": "being typical", "outcome": "The path has one saddle.", "over_the_free_gas_and_the_bare_film_eV": {"before the top": {"r²SCAN+rVV10": -0.31, "r²SCAN": -0.06, "rev-vdW-DF2": -0.17, "PBE0-D3(BJ)": -0.28}, "top": {"r²SCAN+rVV10": 0.22, "r²SCAN": 0.47, "rev-vdW-DF2": 0.43, "PBE0-D3(BJ)": 0.24}, "products": {"r²SCAN+rVV10": 0.12, "r²SCAN": 0.36, "rev-vdW-DF2": 0.3, "PBE0-D3(BJ)": 0.13}}, "barrier_eV": {"r²SCAN+rVV10": 0.54, "r²SCAN": 0.54, "rev-vdW-DF2": 0.6, "PBE0-D3(BJ)": 0.53}, "r²SCAN+rVV10": {"zero-point_energies_to_add_eV": {"before the top": 0.07, "top": 0.08, "products": 0.1}, "top's_imaginary_wavenumber_with_the_rest_of_the_film_held_per_cm": 197, "bare_film": {"M's_neighbours_Å": "O 2.41, O 2.45, O 2.50, O 2.51, O 2.51, O 2.64, O 2.66", "X's_neighbours_Å": "Si 1.64, La 2.51, La 2.53", "angles_at_X_from_M_degrees": [97, 136], "distances_Å": {"M–X": 2.51}, "Bader_charges": {"M": 2.21, "X": -1.54}, "gap_at_Γ_eV": {"r²SCAN+rVV10": 4.9, "PBE0-D3(BJ)": 6.96}}, "before the top": {"distances_Å": {"M–X": 4.08, "M–Y": 2.4, "Y–H": 1.08, "X–H": 1.34}, "Bader_charges": {"M": 2.2, "X": -1.52, "Y": -1.37, "H": 0.66}, "Y's_neighbours_Å": "H 1.01, H 1.08, La 2.40, La 2.73", "other_bonds_changed": {"made": {"La–O(Y)": 1, "La–O": 1, "La(M)–O": 1}, "parted": {"La(M)–O": 1}}, "gap_at_Γ_eV": {"r²SCAN+rVV10": 4.91, "PBE0-D3(BJ)": 7.02}}, "top": {"distances_Å": {"M–X": 4.09, "M–Y": 2.26, "Y–H": 2.58, "X–H": 0.97}, "Bader_charges": {"M": 2.2, "X": -1.47, "Y": -1.29, "H": 0.65}, "other_bonds_changed": {"made": {"La–O(Y)": 1}}, "gap_at_Γ_eV": {"r²SCAN+rVV10": 4.9, "PBE0-D3(BJ)": 6.96}}, "products": {"distances_Å": {"M–X": 3.95, "M–Y": 2.27, "Y–H": 3.38, "X–H": 1.0}, "Bader_charges": {"M": 2.19, "X": -1.5, "Y": -1.3, "H": 0.67}, "Y's_neighbours_Å": "H 0.98, La 2.27, La 2.49", "other_bonds_changed": {"made": {"La–O": 1, "La–O(Y)": 1}}, "gap_at_Γ_eV": {"r²SCAN+rVV10": 4.96, "PBE0-D3(BJ)": 7.03}}, "atoms_about_M_at_the_top_Å": "La(M) 0.00 0.00 0.00; O(Y) 0.59 -0.78 -2.04; O -2.38 0.26 0.29; O 2.09 1.21 -0.32; O -0.38 -1.20 2.11; O 2.11 -1.49 0.14; H 0.08 -0.30 -2.70; O -1.27 -2.44 -0.15; O -0.98 1.66 -2.03; La 3.05 -0.69 -1.95; Si -1.83 -2.95 -1.56; O(X) -0.58 -3.04 -2.67; H(H) 0.31 -3.32 -2.39; O -2.89 -1.88 -2.31; O 1.85 -0.19 -4.25; O 2.89 -3.05 -2.86; Si -2.86 -1.75 -3.97; O -2.44 -4.42 -1.65; La 0.05 -2.30 -5.03; O -2.42 -3.11 -4.71; O 0.66 -4.86 -4.01", "rates": {"25 °C": {"log10_prefactor_per_s": 12.6, "log10_rate_once_there_per_s": 3.5, "log10_rate_at_1_bar_per_s": 0.0, "its_range_over_the_methods": [-4.2, 0.0], "free_energy_of_reaction_eV": 0.67}, "400 °C": {"log10_prefactor_per_s": 13.2, "log10_rate_once_there_per_s": 9.2, "log10_rate_at_1_bar_per_s": 2.7, "its_range_over_the_methods": [0.9, 2.7], "free_energy_of_reaction_eV": 1.3}, "900 °C": {"log10_prefactor_per_s": 13.5, "log10_rate_once_there_per_s": 11.2, "log10_rate_at_1_bar_per_s": 3.9, "its_range_over_the_methods": [2.8, 3.9], "free_energy_of_reaction_eV": 2.1}}}}, {"cell": 1, "atoms_M_and_X": [18, 65], "chosen_for": "being typical", "outcome": "The path has one saddle. The products' lowest form is 0.47 eV under the path's own end. M and X stay bonded in the products.", "over_the_free_gas_and_the_bare_film_eV": {"before the top": {"r²SCAN+rVV10": -0.96, "r²SCAN": -0.69, "rev-vdW-DF2": -0.78, "PBE0-D3(BJ)": -0.86}, "top": {"r²SCAN+rVV10": 0.31, "r²SCAN": 0.57, "rev-vdW-DF2": 0.47, "PBE0-D3(BJ)": 0.37}, "products": {"r²SCAN+rVV10": -0.31, "r²SCAN": -0.04, "rev-vdW-DF2": -0.16, "PBE0-D3(BJ)": -0.23}}, "barrier_eV": {"r²SCAN+rVV10": 1.27, "r²SCAN": 1.26, "rev-vdW-DF2": 1.25, "PBE0-D3(BJ)": 1.23}, "r²SCAN+rVV10": {"zero-point_energies_to_add_eV": {"before the top": 0.13, "top": 0.1, "products": 0.07}, "top's_imaginary_wavenumber_with_the_rest_of_the_film_held_per_cm": 138, "bare_film": {"M's_neighbours_Å": "O 2.39, O 2.41, O 2.43, O 2.44, O 2.45, O 2.54, O 2.64, O 3.03", "X's_neighbours_Å": "Si 1.64, La 2.52, La 2.64, La 2.86", "angles_at_X_from_M_degrees": [94, 98, 113], "distances_Å": {"M–X": 2.64}, "Bader_charges": {"M": 2.22, "X": -1.56}, "gap_at_Γ_eV": {"r²SCAN+rVV10": 4.9, "PBE0-D3(BJ)": 6.96}}, "before the top": {"distances_Å": {"M–X": 2.59, "M–Y": 2.54, "Y–H": 1.0, "X–H": 2.81}, "Bader_charges": {"M": 2.23, "X": -1.55, "Y": -1.35, "H": 0.64}, "Y's_neighbours_Å": "H 1.00, H 1.01, La 2.54, La 2.66", "other_bonds_changed": {"made": {"La–O(Y)": 1}}, "gap_at_Γ_eV": {"r²SCAN+rVV10": 4.92, "PBE0-D3(BJ)": 7.03}}, "top": {"distances_Å": {"M–X": 2.77, "M–Y": 2.42, "Y–H": 2.14, "X–H": 0.98}, "Bader_charges": {"M": 2.2, "X": -1.47, "Y": -1.34, "H": 0.62}, "other_bonds_changed": {"made": {"La–O(Y)": 1}}, "gap_at_Γ_eV": {"r²SCAN+rVV10": 4.89, "PBE0-D3(BJ)": 7.05}}, "products": {"distances_Å": {"M–X": 2.78, "M–Y": 2.41, "Y–H": 3.69, "X–H": 1.05}, "Bader_charges": {"M": 2.23, "X": -1.52, "Y": -1.36, "H": 0.66}, "Y's_neighbours_Å": "H 0.98, La 2.41, La 2.41", "other_bonds_changed": {"made": {"La–O(Y)": 1, "O–Si": 1}, "parted": {"La–O(X)": 1, "La–O": 2}}, "gap_at_Γ_eV": {"r²SCAN+rVV10": 4.77, "PBE0-D3(BJ)": 6.9}}, "atoms_about_M_at_the_top_Å": "La(M) 0.00 0.00 0.00; O -2.03 1.06 -0.43; O 1.31 1.84 -0.84; O(Y) -0.27 -0.32 -2.38; O 0.55 1.52 1.81; O -1.51 -0.65 1.81; H(H) 0.72 -1.93 -1.35; O 2.28 -0.57 -0.93; O -2.08 -1.58 -0.89; O(X) 0.36 -2.63 -0.78; H 0.26 0.32 -2.89; Si -1.26 -2.92 -1.20; La -2.59 -0.45 -3.06; O -1.64 -4.09 -0.19; O -1.28 -3.22 -2.80; La 2.83 -2.10 -2.74; O 1.05 1.37 -4.16; La 0.43 -4.34 1.28; O 0.86 -2.32 -4.13", "rates": {"25 °C": {"log10_prefactor_per_s": 13.2, "log10_rate_once_there_per_s": -8.3, "log10_rate_at_1_bar_per_s": -8.3, "its_range_over_the_methods": [-8.3, -7.7], "free_energy_of_reaction_eV": 0.22}, "400 °C": {"log10_prefactor_per_s": 13.2, "log10_rate_once_there_per_s": 3.7, "log10_rate_at_1_bar_per_s": 1.6, "its_range_over_the_methods": [-0.3, 1.6], "free_energy_of_reaction_eV": 0.87}, "900 °C": {"log10_prefactor_per_s": 13.3, "log10_rate_once_there_per_s": 7.9, "log10_rate_at_1_bar_per_s": 3.0, "its_range_over_the_methods": [1.9, 3.0], "free_energy_of_reaction_eV": 1.69}}}, "doubts": ["Some of these results are doubtful; see the notes after them."], "notes_on_the_results": {"doubts": ["The path's own end is only 0.18 eV under its top, so the way on to the products' lowest form may pass higher."]}}, {"cell": 2, "atoms_M_and_X": [4, 39], "chosen_for": "a low top", "outcome": "The path has one saddle. With the rest of the film held, the reacting atoms have no unstable vibration at the top, so their softest stands in for it, and any rate is rougher. M and X stay bonded in the products.", "over_the_free_gas_and_the_bare_film_eV": {"before the top": {"r²SCAN+rVV10": -0.93, "r²SCAN": -0.67, "rev-vdW-DF2": -0.73, "PBE0-D3(BJ)": -0.78}, "top": {"r²SCAN+rVV10": -0.79, "r²SCAN": -0.52, "rev-vdW-DF2": -0.6, "PBE0-D3(BJ)": -0.61}, "products": {"r²SCAN+rVV10": -0.82, "r²SCAN": -0.55, "rev-vdW-DF2": -0.61, "PBE0-D3(BJ)": -0.64}}, "barrier_eV": {"r²SCAN+rVV10": 0.14, "r²SCAN": 0.14, "rev-vdW-DF2": 0.14, "PBE0-D3(BJ)": 0.18}, "r²SCAN+rVV10": {"zero-point_energies_to_add_eV": {"before the top": 0.12, "top": 0.02, "products": 0.08}, "bare_film": {"M's_neighbours_Å": "O 2.29, O 2.43, O 2.48, O 2.62, O 2.73, O 2.75, O 2.81, O 3.00", "X's_neighbours_Å": "Si 1.62, La 2.46, La 2.75", "angles_at_X_from_M_degrees": [92, 98], "distances_Å": {"M–X": 2.75}, "Bader_charges": {"M": 2.21, "X": -1.56}, "gap_at_Γ_eV": {"r²SCAN+rVV10": 4.51, "PBE0-D3(BJ)": 6.59}}, "before the top": {"distances_Å": {"M–X": 2.89, "M–Y": 3.11, "Y–H": 1.01, "X–H": 1.63}, "Bader_charges": {"M": 2.21, "X": -1.55, "Y": -1.34, "H": 0.64}, "Y's_neighbours_Å": "H 0.98, H 1.01, La 2.60, La 3.11", "other_bonds_changed": {"made": {"La–O": 1, "La–O(Y)": 1}}, "gap_at_Γ_eV": {"r²SCAN+rVV10": 4.65, "PBE0-D3(BJ)": 6.72}}, "top": {"distances_Å": {"M–X": 3.09, "M–Y": 2.85, "Y–H": 1.31, "X–H": 1.14}, "Bader_charges": {"M": 2.22, "X": -1.52, "Y": -1.32, "H": 0.62}, "other_bonds_changed": {"made": {"La–O": 1, "La–O(Y)": 1}, "parted": {"La–O": 1}}, "gap_at_Γ_eV": {"r²SCAN+rVV10": 4.63, "PBE0-D3(BJ)": 6.71}}, "products": {"distances_Å": {"M–X": 3.18, "M–Y": 2.78, "Y–H": 1.53, "X–H": 1.04}, "Bader_charges": {"M": 2.22, "X": -1.5, "Y": -1.33, "H": 0.63}, "Y's_neighbours_Å": "H 0.97, La 2.53, La 2.78", "other_bonds_changed": {"made": {"La–O": 2, "La–O(Y)": 1}, "parted": {"La–O": 2}}, "gap_at_Γ_eV": {"r²SCAN+rVV10": 4.62, "PBE0-D3(BJ)": 6.69}}, "atoms_about_M_at_the_top_Å": "La(M) 0.00 0.00 0.00; O 0.23 1.14 2.02; O 1.18 -1.10 -1.78; O -2.24 -1.09 0.04; O -2.07 1.34 0.40; O -0.36 -2.61 0.40; H(H) -0.97 1.79 -1.93; O(Y) -1.18 0.63 -2.52; O 2.56 1.49 -0.16; O(X) -0.70 2.71 -1.32; H -2.13 0.45 -2.65; Si -1.93 2.84 -0.22; O 1.34 1.32 -3.08; La 2.03 3.21 -1.72; O -1.74 3.89 0.97; O -3.44 2.96 -0.91; La -0.56 1.67 -4.75; O -1.80 -0.59 -5.06; O -2.49 2.97 -4.21", "rates": {"25 °C": {"log10_prefactor_per_s": 14.2, "log10_rate_once_there_per_s": 11.9, "log10_rate_at_1_bar_per_s": 11.9, "its_range_over_the_methods": [11.3, 11.9], "free_energy_of_reaction_eV": -0.29}, "400 °C": {"log10_prefactor_per_s": 13.4, "log10_rate_once_there_per_s": 12.3, "log10_rate_at_1_bar_per_s": 10.3, "its_range_over_the_methods": [8.3, 10.3], "free_energy_of_reaction_eV": 0.34}, "900 °C": {"log10_prefactor_per_s": 13.2, "log10_rate_once_there_per_s": 12.6, "log10_rate_at_1_bar_per_s": 7.9, "its_range_over_the_methods": [6.8, 7.9], "free_energy_of_reaction_eV": 1.14}}}, "doubts": ["Some of these results are doubtful; see the notes after them."], "notes_on_the_results": {"doubts": ["With the final settings the products lie 0.03 eV under the top, so they would hardly last, and this top doesn't count as the lowest."]}}, {"cell": 2, "atoms_M_and_X": [8, 70], "chosen_for": "being typical", "outcome": "The path has one saddle. The barrier counts from another minimum of the molecule's, which lies 0.11 eV under the path's start. With the rest of the film held, the reacting atoms have no unstable vibration at the top, so their softest stands in for it, and any rate is rougher.", "over_the_free_gas_and_the_bare_film_eV": {"before the top": {"r²SCAN+rVV10": -0.04, "r²SCAN": 0.19, "rev-vdW-DF2": 0.2, "PBE0-D3(BJ)": -0.12}, "top": {"r²SCAN+rVV10": 0.13, "r²SCAN": 0.36, "rev-vdW-DF2": 0.37, "PBE0-D3(BJ)": 0.15}, "products": {"r²SCAN+rVV10": -0.38, "r²SCAN": -0.13, "rev-vdW-DF2": -0.15, "PBE0-D3(BJ)": -0.33}}, "barrier_eV": {"r²SCAN+rVV10": 0.17, "r²SCAN": 0.18, "rev-vdW-DF2": 0.17, "PBE0-D3(BJ)": 0.27}, "r²SCAN+rVV10": {"zero-point_energies_to_add_eV": {"before the top": 0.11, "top": 0.07, "products": 0.09}, "bare_film": {"M's_neighbours_Å": "O 2.42, O 2.43, O 2.51, O 2.52, O 2.52, O 2.65, O 2.66, O 2.90", "X's_neighbours_Å": "Si 1.60, La 2.43, La 2.67", "angles_at_X_from_M_degrees": [108, 157], "distances_Å": {"M–X": 2.43}, "Bader_charges": {"M": 2.26, "X": -1.55}, "gap_at_Γ_eV": {"r²SCAN+rVV10": 4.51, "PBE0-D3(BJ)": 6.59}}, "before the top": {"distances_Å": {"M–X": 2.55, "M–Y": 2.78, "Y–H": 1.01, "X–H": 3.0}, "Bader_charges": {"M": 2.28, "X": -1.55, "Y": -1.34, "H": 0.64}, "Y's_neighbours_Å": "H 1.01, H 1.01, La 2.52, La 2.78", "other_bonds_changed": {"made": {"La–O(X)": 1, "La(M)–O": 1, "La–O": 5, "La–O(Y)": 1}, "parted": {"La–O": 5, "La(M)–O": 2, "La–O(X)": 1}}, "gap_at_Γ_eV": {"r²SCAN+rVV10": 4.4, "PBE0-D3(BJ)": 6.47}}, "top": {"distances_Å": {"M–X": 3.36, "M–Y": 2.55, "Y–H": 1.42, "X–H": 1.05}, "Bader_charges": {"M": 2.22, "X": -1.52, "Y": -1.31, "H": 0.64}, "other_bonds_changed": {"made": {"La–O(Y)": 1, "La(M)–O": 1, "La–O": 5}, "parted": {"La–O": 4, "La(M)–O": 1, "La–O(X)": 1}}, "gap_at_Γ_eV": {"r²SCAN+rVV10": 4.71, "PBE0-D3(BJ)": 6.79}}, "products": {"distances_Å": {"M–X": 4.03, "M–Y": 2.46, "Y–H": 1.93, "X–H": 0.99}, "Bader_charges": {"M": 2.22, "X": -1.5, "Y": -1.32, "H": 0.67}, "Y's_neighbours_Å": "H 0.98, La 2.46, La 2.52", "other_bonds_changed": {"made": {"La–O": 6, "La–O(Y)": 1, "La(M)–O": 1, "La–O(X)": 1}, "parted": {"La–O": 6, "La(M)–O": 1, "La–O(X)": 1}}, "gap_at_Γ_eV": {"r²SCAN+rVV10": 4.76, "PBE0-D3(BJ)": 6.85}}, "atoms_about_M_at_the_top_Å": "La(M) 0.00 0.00 0.00; O -0.27 -0.14 2.33; O -1.71 1.33 -1.18; O 1.96 -1.18 0.94; O -2.38 -0.79 0.10; O(Y) 0.50 -0.36 -2.47; O -0.05 2.62 0.60; H 0.64 0.61 -2.54; H(H) 1.64 -1.02 -1.92; O 1.61 1.89 -1.20; O 0.26 -2.83 -0.02; O(X) 2.52 -1.51 -1.62; Si 1.64 -2.79 0.93; La 4.04 -0.10 0.49; O -1.70 0.06 -4.23; O -0.68 -2.73 -3.59; Si 3.36 -1.61 -3.00; La 0.42 -0.89 -4.92; O 3.81 -0.16 -3.48; O 2.43 -2.28 -4.19; O 4.55 -2.68 -2.83", "rates": {"25 °C": {"log10_prefactor_per_s": 13.3, "log10_rate_once_there_per_s": 10.4, "log10_rate_at_1_bar_per_s": 1.5, "its_range_over_the_methods": [-2.6, 1.5], "free_energy_of_reaction_eV": 0.16}, "400 °C": {"log10_prefactor_per_s": 13.0, "log10_rate_once_there_per_s": 11.7, "log10_rate_at_1_bar_per_s": 2.9, "its_range_over_the_methods": [1.1, 2.9], "free_energy_of_reaction_eV": 0.78}, "900 °C": {"log10_prefactor_per_s": 13.0, "log10_rate_once_there_per_s": 12.2, "log10_rate_at_1_bar_per_s": 3.6, "its_range_over_the_methods": [2.5, 3.6], "free_energy_of_reaction_eV": 1.55}}}}, {"cell": 2, "atoms_M_and_X": [16, 63], "chosen_for": "low products", "outcome": "Once put beside the bond, the molecule falls apart with no barrier. It was let go from a structure that the potential had relaxed with the molecule held together, which is no minimum, and which r²SCAN+rVV10 at 400 eV puts about 0.9 eV under the free gas. M and X stay bonded in the products.", "over_the_free_gas_and_the_bare_film_eV": {"products": {"r²SCAN+rVV10": -1.95, "r²SCAN": -1.67, "rev-vdW-DF2": -1.73, "PBE0-D3(BJ)": -1.79}}, "r²SCAN+rVV10": {"zero-point_energies_to_add_eV": {"products": 0.09}, "bare_film": {"M's_neighbours_Å": "O 2.36, O 2.36, O 2.38, O 2.42, O 2.58, O 2.65, O 2.69", "X's_neighbours_Å": "La 2.29, La 2.36, La 2.37", "angles_at_X_from_M_degrees": [109, 110], "distances_Å": {"M–X": 2.36}, "Bader_charges": {"M": 2.18, "X": -1.33}, "gap_at_Γ_eV": {"r²SCAN+rVV10": 4.51, "PBE0-D3(BJ)": 6.59}}, "products": {"distances_Å": {"M–X": 2.6, "M–Y": 2.45, "Y–H": 2.83, "X–H": 0.98}, "Bader_charges": {"M": 2.23, "X": -1.34, "Y": -1.35, "H": 0.6}, "Y's_neighbours_Å": "H 0.97, La 2.45, La 2.55, La 2.70", "other_bonds_changed": {"made": {"La–O(Y)": 2}}, "gap_at_Γ_eV": {"r²SCAN+rVV10": 4.71, "PBE0-D3(BJ)": 6.82}}, "atoms_about_M_in_the_products_Å": "La(M) 0.00 0.00 0.00; O 0.37 -0.64 2.24; O(Y) -0.23 -2.44 0.02; O 0.09 -0.60 -2.39; O 1.79 1.55 0.78; O -0.74 2.22 1.07; O(X) 2.38 -0.85 -0.61; O -2.39 -0.32 -1.06; O 0.29 1.97 -1.90; H(H) 2.46 -1.58 0.02; H -0.27 -2.78 -0.90; La 2.14 -1.78 -2.93; La 4.01 1.06 0.00; O -0.43 -3.36 2.58; La -2.41 -3.38 0.96; O 2.31 -2.90 2.30; O -2.51 -3.53 -1.57; La 1.11 -4.52 1.10; O 2.93 -4.08 -0.33; O 0.10 -4.98 -1.04", "rates": {"25 °C": {"free_energy_of_reaction_eV": -1.42}, "400 °C": {"free_energy_of_reaction_eV": -0.82}, "900 °C": {"free_energy_of_reaction_eV": -0.07}}}}, {"cell": 3, "atoms_M_and_X": [12, 85], "chosen_for": "a low top", "outcome": "The path has one saddle. The products' lowest form is 0.29 eV under the path's own end. M and X stay bonded in the products.", "over_the_free_gas_and_the_bare_film_eV": {"before the top": {"r²SCAN+rVV10": -1.36, "r²SCAN": -1.12, "rev-vdW-DF2": -1.19, "PBE0-D3(BJ)": -1.29}, "top": {"r²SCAN+rVV10": -0.74, "r²SCAN": -0.49, "rev-vdW-DF2": -0.6, "PBE0-D3(BJ)": -0.61}, "products": {"r²SCAN+rVV10": -1.07, "r²SCAN": -0.82, "rev-vdW-DF2": -0.89, "PBE0-D3(BJ)": -0.94}}, "barrier_eV": {"r²SCAN+rVV10": 0.62, "r²SCAN": 0.63, "rev-vdW-DF2": 0.59, "PBE0-D3(BJ)": 0.68}, "r²SCAN+rVV10": {"zero-point_energies_to_add_eV": {"before the top": 0.12, "top": -0.01, "products": 0.09}, "top's_imaginary_wavenumber_with_the_rest_of_the_film_held_per_cm": 222, "bare_film": {"M's_neighbours_Å": "O 2.16, O 2.36, O 2.58, O 2.64, O 2.74, O 2.79", "X's_neighbours_Å": "La 2.16, La 2.29, La 2.64", "angles_at_X_from_M_degrees": [127, 138], "distances_Å": {"M–X": 2.16}, "Bader_charges": {"M": 2.17, "X": -1.31}, "gap_at_Γ_eV": {"r²SCAN+rVV10": 4.59, "PBE0-D3(BJ)": 6.68}}, "before the top": {"distances_Å": {"M–X": 2.17, "M–Y": 2.47, "Y–H": 0.99, "X–H": 2.73}, "Bader_charges": {"M": 2.19, "X": -1.3, "Y": -1.35, "H": 0.65}, "Y's_neighbours_Å": "H 0.99, H 1.00, La 2.47", "other_bonds_changed": {"made": {"La–O": 1}, "parted": {"La–O": 1}}, "gap_at_Γ_eV": {"r²SCAN+rVV10": 4.67, "PBE0-D3(BJ)": 6.76}}, "top": {"distances_Å": {"M–X": 2.4, "M–Y": 2.5, "Y–H": 1.27, "X–H": 1.15}, "Bader_charges": {"M": 2.23, "X": -1.34, "Y": -1.3, "H": 0.6}, "gap_at_Γ_eV": {"r²SCAN+rVV10": 4.77, "PBE0-D3(BJ)": 6.91}}, "products": {"distances_Å": {"M–X": 2.44, "M–Y": 2.34, "Y–H": 2.98, "X–H": 0.98}, "Bader_charges": {"M": 2.23, "X": -1.34, "Y": -1.33, "H": 0.6}, "Y's_neighbours_Å": "H 0.98, La 2.34, La 2.52", "other_bonds_changed": {"made": {"La(M)–O": 1, "La–O(Y)": 1}}, "gap_at_Γ_eV": {"r²SCAN+rVV10": 4.75, "PBE0-D3(BJ)": 6.91}}, "atoms_about_M_at_the_top_Å": "La(M) 0.00 0.00 0.00; H(H) 1.59 -0.58 -1.56; O -1.08 1.01 -1.84; O(X) 0.88 -1.48 -1.67; O(Y) 2.24 0.39 -1.05; O -1.35 -0.65 2.13; O -2.30 -1.24 -0.08; O 1.22 0.78 2.21; O 1.40 -1.74 1.70; H 2.35 1.13 -1.67; La 0.22 -3.62 -2.21; O 2.08 -0.04 -3.98; La 3.39 -1.77 -2.85; O 2.59 -3.83 -1.72; O 1.55 -2.79 -4.15", "rates": {"25 °C": {"log10_prefactor_per_s": 14.9, "log10_rate_once_there_per_s": 4.5, "log10_rate_at_1_bar_per_s": 4.5, "its_range_over_the_methods": [3.5, 4.9], "free_energy_of_reaction_eV": -0.54}, "400 °C": {"log10_prefactor_per_s": 14.0, "log10_rate_once_there_per_s": 9.4, "log10_rate_at_1_bar_per_s": 9.4, "its_range_over_the_methods": [8.7, 9.4], "free_energy_of_reaction_eV": 0.07}, "900 °C": {"log10_prefactor_per_s": 13.8, "log10_rate_once_there_per_s": 11.1, "log10_rate_at_1_bar_per_s": 8.5, "its_range_over_the_methods": [7.4, 8.5], "free_energy_of_reaction_eV": 0.83}}}, "doubts": ["Some of these results are doubtful; see the notes after them."], "notes_on_the_results": {"doubts": ["The path's own end is only 0.02 eV under its top, so the way on to the products' lowest form may pass higher."]}}], "run_times": ["r²SCAN+rVV10 relaxation of the film alone, in VASP, 3 runs (110 atoms): 386 to 2,572 s each on 16 vCPUs (AMD EPYC, Intel Xeon).", "a search for the reaction's paths with the learned potential PET-MAD and D3(BJ), 3 runs (113 atoms): 6,056 to 7,702 s each on 8 vCPUs (AMD EPYC).", "r²SCAN+rVV10 search for the saddle and its two sides, in VASP, with the learned potential PET-MAD choosing the steps, 6 runs (113 atoms): 1,912 to 14,375 s each on 16 vCPUs (AMD EPYC, Intel Xeon).", "r²SCAN+rVV10 relaxation of the products, in VASP, with the learned potential PET-MAD choosing the steps, 6 runs (113 atoms): 450 to 3,334 s each on 16 vCPUs (AMD EPYC).", "single points in r²SCAN+rVV10, then rev-vdW-DF2, then r²SCAN, then PBE0-D3(BJ), in VASP, 20 runs (3 to 113 atoms): 158 to 7,944 s each on 16 vCPUs (AMD EPYC, Intel Xeon).", "r²SCAN+rVV10 vibrations of the reacting atoms, by finite differences, in VASP, 22 runs (110 to 113 atoms): 1,700 to 5,050 s each on 16 vCPUs (AMD EPYC, Intel Xeon).", "r²SCAN+rVV10 single points with no spin, opposed spins and as a triplet, in VASP, 11 runs (113 atoms): 1,195 to 3,806 s each on 16 vCPUs (AMD EPYC, Intel Xeon).", "r²SCAN+rVV10 relaxation of the film once the gas is taken out, in VASP, with the learned potential PET-MAD choosing the steps, 6 runs (110 atoms): 709 to 12,171 s each on 16 vCPUs (AMD EPYC, Intel Xeon).", "r²SCAN+rVV10 relaxation and vibrations of the free gas, in VASP (3 atoms): 507 s on 16 vCPUs (Intel Xeon)."]}